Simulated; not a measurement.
{"title": "K dissolved in TiSi", "series": ["Guests in TiSi, on the Si site", "Guests in TiSi, on the Ti site", "K in silicides, on a metal's site", "K in silicides, on a non-metal's site"], "method": "Plane-wave PAW DFT in our DFT code, in a neutral periodic cell of the ideal crystal, of fixed size, at 0 K, with no zero-point energy or spin–orbit coupling. The learned potential PET-MAD-S 1.6 proposed starting structures, and gives none of the values. r²SCAN relaxed them with quicker settings: a 2×2×2 k-mesh, a smearing of 0.2 eV, coarser grids, larger cores for a host's late metals, and plane waves that fade out around 390 eV. r²SCAN's energies are single points at those structures, on a 6×6×5 mesh (interpolated from a coarser one) with that cutoff at 390 eV and a search for lower electronic and magnetic states, and are extrapolated from a smearing of 0.1 eV to none. PBEsol, RPBE and optB86b-vdW gave single points on the coarse mesh, with spin only where r²SCAN has moments and with those structures stretched to each one's own lattice, and take r²SCAN's correction for the mesh.", "definitions": "A solution energy is that of putting one guest atom in the crystal, and is positive where that costs energy. The guest comes from body-centred cubic K. A removed host atom goes to a reservoir at either of two limits. Each is where the host meets that pure element (hexagonal close-packed Ti; diamond-cubic Si) or, if that comes first, where the other element's vacancies cost nothing. Each method has its own limits, which are named as in r²SCAN. These are outer bounds, which ignore antisites, the host's other compounds and any that the guest would form. A relaxation volume is by how much the defect would swell the crystal at a fixed shape (which the bulk modulus also assumes), from the cell's pressure. The strain energy is roughly what that swelling would take off the solution energy, and hasn't been taken off. A route's highest saddle includes the making of any vacancy, and so is its activation energy in equilibrium, along its easiest direction. Routes and sites that aren't listed aren't compared, and may be lower.", "known_errors": "These solution energies haven't been checked against measurements. In compounds, activation energies were on average 51% off the measured ones, and 9 of 10 were too high. That misses our mark for the values. In tests, a final mesh 1.6 times as dense moved 9 solution energies by 0.03 eV on average (0.9% of their size, and 0.06 eV at most). Cells of twice the size moved 15 solution energies by 0.05 eV on average (1.4% of their size, and 0.19 eV at most). VASP in our DFT code's place moved 9 solution energies by 0.01 eV on average (0.3% of their size, and 0.03 eV at most).", "doubts": ["Some of these results are doubtful; see the notes after them."], "host": {"name": "TiSi", "structure": "FeB type", "space_group": "Pnma (62)", "r²SCAN lattice constants, Å": [6.507, 3.631, 4.99], "r²SCAN bulk modulus, GPa": 155, "supercell": "96 sites, at least 11.91 Å from their images", "formation energy, eV per atom": {"r²SCAN": -0.81, "PBEsol": -0.85, "RPBE": -0.74, "optB86b-vdW": -0.77}, "r²SCAN mean Bader charges, e": {"Ti": 1.26, "Si": -1.26}, "r²SCAN chemical potentials, in eV from the pure elements'": {"Ti-rich": {"Ti": 0.0, "Si": -1.61}, "Si-rich": {"Ti": -1.61, "Si": 0.0}}}, "sites": {"on the Ti site": {"solution energy, eV": {"against pure Ti": {"r²SCAN": 6.22, "PBEsol": 6.0, "RPBE": 6.01, "optB86b-vdW": 5.7}, "Ti-rich": {"r²SCAN": 6.22, "PBEsol": 6.0, "RPBE": 6.01, "optB86b-vdW": 5.7}, "Si-rich": {"r²SCAN": 4.61, "PBEsol": 4.29, "RPBE": 4.53, "optB86b-vdW": 4.15}}, "agreement": "r²SCAN, PBEsol, RPBE and optB86b-vdW put its value against pure Ti from 5.70 to 6.22 eV, a spread of 8% of r²SCAN's value.", "in r²SCAN": {"guest's nearest atoms' distances, Å": {"Si": [2.68, 2.69, 2.69, 2.72, 2.72, 2.85, 2.87], "Ti": [3.19, 3.19, 3.24, 3.24, 3.32, 3.32]}, "guest's Bader charge, e": 0.49, "guest's Bader volume, Å³": 13.1, "guest's moment, μB": 0.0, "relaxation volume, Å³": 17.0, "those distances in the perfect crystal, Å": {"Si": [2.56, 2.57, 2.57, 2.57, 2.57, 2.72, 2.76], "Ti": [3.19, 3.19, 3.23, 3.23, 3.23, 3.23]}, "guest's distance from the site, Å": 0.09, "largest move of a host atom, Å": 0.2, "strain energy of the fixed cell, eV": 0.1, "atoms around the guest (x y z from it, Å)": "Si -0.86 0.00 -2.53; Si -1.45 -1.87 1.27; Si -1.45 1.87 1.27; Si 1.98 -1.86 0.14; Si 1.98 1.86 0.14; Si -0.85 0.00 2.72; Si 2.54 0.00 -1.33; Ti -2.29 -1.84 -1.25; Ti -2.29 1.84 -1.25; Ti 1.06 1.82 -2.46; Ti 1.06 -1.82 -2.46; Ti 1.00 -1.84 2.57; Ti 1.00 1.84 2.57"}}, "on the Si site": {"solution energy, eV": {"against pure Si": {"r²SCAN": 6.85, "PBEsol": 6.81, "RPBE": 6.89, "optB86b-vdW": 6.5}, "Ti-rich": {"r²SCAN": 5.24, "PBEsol": 5.11, "RPBE": 5.41, "optB86b-vdW": 4.95}, "Si-rich": {"r²SCAN": 6.85, "PBEsol": 6.81, "RPBE": 6.89, "optB86b-vdW": 6.5}}, "agreement": "r²SCAN, PBEsol, RPBE and optB86b-vdW put its value against pure Si from 6.50 to 6.89 eV, a spread of 6% of r²SCAN's value.", "in r²SCAN": {"guest's nearest atoms' distances, Å": {"Ti": [2.35, 2.61, 2.61, 2.9, 2.9], "Si": [2.89, 2.89]}, "guest's Bader charge, e": 0.41, "guest's Bader volume, Å³": 13.9, "guest's moment, μB": 0.0, "relaxation volume, Å³": 14.3, "those distances in the perfect crystal, Å": {"Si": [2.39, 2.39], "Ti": [2.56, 2.57, 2.57, 2.57, 2.57, 2.72, 2.76]}, "guest's distance from the site, Å": 0.75, "largest move of a host atom, Å": 0.49, "strain energy of the fixed cell, eV": 0.07, "atoms around the guest (x y z from it, Å)": "Ti 1.13 0.00 -2.06; Ti -1.60 -2.02 -0.39; Ti -1.60 2.03 -0.39; Si -0.58 -1.80 2.19; Si -0.58 1.80 2.18; Ti 1.96 -1.95 0.90; Ti 1.96 1.95 0.90; Si -3.21 0.00 -0.28; Si 3.22 0.00 -0.30; Ti -2.44 0.00 2.13; Si -0.58 -1.80 -2.79; Si -0.58 1.80 -2.79; Ti 0.86 0.00 3.33"}}}, "compared": {"Ti-rich": {"lowest of these sites": {"r²SCAN": "Si site", "PBEsol": "Si site", "RPBE": "Si site", "optB86b-vdW": "Si site"}, "each route's highest saddle over the guest on its lowest site, or in a pair with a vacancy where that lies lower, eV": {"by Si vacancies": {"r²SCAN": 2.38, "PBEsol": 2.28, "RPBE": 2.21, "optB86b-vdW": 2.34}}, "such a pair's depth under the lowest site, with its vacancy paid for and with no clusters, eV": {"on Si sites": {"r²SCAN": 0.41, "PBEsol": 0.23, "RPBE": 0.5, "optB86b-vdW": 0.36}}}, "Si-rich": {"lowest of these sites": {"r²SCAN": "Ti site", "PBEsol": "Ti site", "RPBE": "Ti site", "optB86b-vdW": "Ti site"}, "each route's highest saddle over the guest on its lowest site, eV": {"by Si vacancies": {"r²SCAN": 5.82, "PBEsol": 6.28, "RPBE": 5.55, "optB86b-vdW": 5.87}}}}, "notes_on_the_results": {"doubts": ["The route by Si vacancies has doubts, which its own record lists."]}, "run_times": ["r²SCAN relaxation of the perfect supercell, in our DFT code (96 atoms): 67 s on 16 vCPUs (AMD EPYC).", "r²SCAN single points at the full cutoff, on the fine mesh with a search for lower electronic states, and on the coarse mesh, in our DFT code, 3 runs (96 atoms): 22 to 25 s each on one H100.", "single points in PBEsol, RPBE, optB86b-vdW, in our DFT code, 3 runs (96 atoms): 9 to 13 s each on one H100.", "relaxations of a reference crystal or molecule in each functional, in our DFT code, 8 runs (2 to 8 atoms): 5 to 53 s each on 8 vCPUs (AMD EPYC).", "a search for single sites' forms with the learned potential PET-MAD-S 1.6, which only proposes structures, 2 runs (96 atoms): 52 to 56 s each on 4 vCPUs (AMD EPYC).", "r²SCAN relaxations of one site, in our DFT code, 2 runs (96 atoms): 49 to 76 s each on 8 vCPUs (AMD EPYC 9755)."]}